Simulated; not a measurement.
{"formula": "YbCuBi", "space_group": "P6_3mc", "property": "plasma frequency and Fermi velocity", "method": {"name": "r²SCAN", "program": "The DFT code and BoltzTraP2 26.3.1", "known_error": "In our tests on 28 metals, its plasma frequencies missed the measured ones by 13% in the median and were mostly too high, most of all in the magnets Fe and FeSn, at 1.7 and 2.6 times the measured."}, "notes": ["BoltzTraP2 interpolated the bands from 120 irreducible k-points. The sums over the Fermi surface are at 300 K, without spin–orbit coupling. The plasma frequency is Drude's, unscreened. All electrons are taken to have one mean free path λ, which isn't calculated. Correlations that make electrons heavier are left out.", "The remaining notes are on the crystal's structure and ground state.", "r²SCAN binds trivalent Yb too weakly, by about 0.6 eV for each Yb atom beyond its usual error, and divalent YbCl₂ by 0.4, in our tests against measurement."], "caution": "Some of these results are doubtful; see the notes after them.", "values": {"plasma_frequency_eV": 1.77, "rms_fermi_velocity_1e5_m_per_s": 4.03, "resistivity_times_mean_free_path_1e-16_ohm_m2": 66.5, "lowest_plasma_frequency_eV": 1.25, "highest_plasma_frequency_eV": 1.98, "resistivity_times_mean_free_path_along_best_axis_1e-16_ohm_m2": 55.8, "resistivity_times_mean_free_path_along_worst_axis_1e-16_ohm_m2": 108}, "structure": {"cell": {"a": 4.609, "c": 7.54}, "sites": [["Yb", "2a", 0, 0, 0], ["Cu", "2b", "1/3", "2/3", 0.1768], ["Bi", "2b", "1/3", "2/3", 0.7681]], "relaxed_in": "r²SCAN", "starting_structure": "a calculated one from the Materials Project"}, "ground_state": {"method": "r²SCAN", "program": "dft", "energy_above_hull_meV_per_atom": 58, "magnetic_order": "none"}, "notes_on_the_results": {"notes": ["The plasma frequency is 1.98 eV in the ab plane and 1.25 along c, with a root mean square of 1.77. On their own k-mesh, these sums have 0.17 states per eV and atom at the Fermi level.", "The resistivity times λ is 55.8 × 10⁻¹⁶ Ω m² in the ab plane and 108 along c, with a harmonic mean of 66.5.", "r²SCAN puts ytterbium's filled 4f states too high, so the real crystal may be a semiconductor, with no Fermi surface.", "The remaining notes are on the crystal's structure and ground state.", "Learned potentials relaxed some other structures of this formula and put them higher, and DFT didn't calculate them, so one may still be lower.", "r²SCAN puts ytterbium's filled 4f states too high, which often closes a gap. In that functional the crystal's electrons nearly fill whole bands, so the real one may well be a semiconductor.", "Spin–orbit coupling takes the ground state's density of states at the Fermi level from 0.18 to 1.28 per eV per atom. So large a change may come from a sharp peak, and is then unreliable."]}, "run_times": {"this_property": ["r²SCAN single point with band energies, 2 runs (6 atoms, 486 k-points): 39 s (bands at 56 k-points) and 50 s (bands at 120 k-points) on 4 vCPUs (AMD EPYC).", "r²SCAN single point with band energies (6 atoms, 486 k-points, bands at 320 k-points): 28 s on 16 vCPUs (AMD EPYC).", "BoltzTraP2, band interpolation and Boltzmann transport, 2 runs (6 atoms, 15 bands): 15 s (56 irreducible k-points) and 15 s (120 irreducible k-points) on 4 vCPUs (Intel Xeon).", "Together these used 15 vCPU-minutes."]}}